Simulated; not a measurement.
{"material": "amorphous SiO₂/largely crystalline HfO₂ with an oxide layer of 75% Zr and 25% Sc", "family": "dipole layers between amorphous silica and largely crystalline hafnia", "design": {"dopant": "Zr", "codopant": "Sc", "share": 25}, "added_cations_1e14_per_cm2": {"Sc": 1.81, "Zr": 5.44}, "method": "Learned potentials made this structure. NEP89 quenched the two films, and PET-MAD relaxed them, and then, with every mass set to 25 u, melted the middle of the stack at 5000 K, held it at 3200 K for 4.5 ps, cooled it to 1400 K in 9 ps and then to 100 K, and relaxed it. r²SCAN at 500 eV (PAW, Γ point, dipole correction) then relaxed it for up to 12 steps, towards 0.12 eV/Å. Atoms tagged 0 stayed where the potentials put them, and those tagged 2 moved as one body. The undoped stacks' and crystalline oxides' values were calculated beforehand in the DFT code, with the same PAW files. A threshold shift is the vacuum step of a blank, which is the same stack with a layer of HfO₂, less this stack's.", "check_against_measurements": "This method missed its check: for six elements, differences between mean shifts were 0.32 V off, where 0.25 was allowed and predicting no change gives 0.44. That supports a large change's direction, and not its size. The other quantities are unchecked. Measured with Sc alone, in other stacks: −0.05 V for a whole film of its oxide, with fixed charge taken out (Adachi et al., ECS Transactions 11(4), 157, 2007). No measured shift was compared for Zr.", "limits": "There is no silicon channel, gate metal or fixed charge, and the layer was put at the interface by hand. The potentials have no explicit long-range electrostatics. PET-MAD's energies favour large dipoles more than r²SCAN's do, so it probably exaggerates differences between layers. The slab's free faces can set its gap. The melt's height is fixed by an assumed volume for each oxide, which the added thickness mostly repeats.", "note": "This is one small glass. Its step scatters from glass to glass by 0.6 to 1.2 V, depending on the layer, so only the mean of many is a prediction. A state's shares are as the DFT code divides it among the atoms, and another division would give other shares.", "zero_of_the_shifts": "The blank only adds HfO₂ to HfO₂, which should shift nothing, yet its vacuum step lies 0.26 ± 0.05 V from that of the stack with no layer, for an unknown cause. So the zero of these shifts is unsure by about that much, and those from the blank were mostly more negative than the measured ones. This layer's mean shift is negative from the blank and positive from the stack with no layer, so the calculation doesn't show which way it moves a threshold.", "threshold_shift_of_all_cells_V": {"mean": -0.095, "standard_error": 0.066, "cells": 127, "mean_from_the_stack_with_no_layer": 0.167}, "r2SCAN": {"vacuum_step_hafnia_less_silica_eV": -1.663, "slab_gap_eV": 4.016, "highest_filled_state_shares": {"Si": 0.03, "O": 0.96, "Hf": 0.0, "Zr": 0.0, "Sc": 0.01}, "lowest_empty_state_shares": {"Si": 0.0, "O": 0.35, "Hf": 0.19, "Zr": 0.45, "Sc": 0.01}, "threshold_shift_V": -0.312, "largest_force_left_eV_per_angstrom": 0.072, "dopants": {"Sc": {"effective_coordination_number": 5.31, "oxygen_bond_angstrom": 2.087, "share_of_its_oxygens_on_Si": 0.25, "share_of_its_oxygens_on_Hf": 0.75}, "Zr": {"effective_coordination_number": 5.44, "oxygen_bond_angstrom": 2.102, "share_of_its_oxygens_on_Si": 0.32, "share_of_its_oxygens_on_Hf": 0.68}}, "Si_O_Si_bridges": 43, "oxygens_on_one_Si": 10, "O_O_bonds": 0}, "structure_from_the_learned_potentials": {"cell_angstrom": [10.5, 10.5, 29.0], "elements": "Si Si O O O Si O Si Si O O Si O O Si O O O O O O Si O O Si Si Si Si O O O Si O O O O Si O Si O O O O O Si O O O Si O O Si O Si O O Si O O O Si O Si O O O O O Si O Si O O O O Hf O Hf O Hf O O Hf O Hf Hf O O Hf O O O Hf O Hf O Hf O O O Hf O Hf O Hf Hf O Hf O O O O O O O O O O O O Hf O O O O Hf Hf O O Hf O O O Hf Hf Hf O Hf O O Hf O O O Zr O O O O O O O Sc O Zr O O Zr Sc Zr O O O Zr O Zr O", "tags": "01101100010001111011011010111101100111011111110010010011101000001100010021211111222212222112121221111122111221211121212122121212122221222111221111111111111111111111111", "positions_angstrom": [[5.265, 9.789, 6.244], [7.525, 5.776, 9.296], [1.854, 6.685, 12.192], [4.364, 3.748, 6.648], [8.521, 5.061, 10.409], [1.163, 5.247, 12.586], [2.082, 4.79, 7.299], [4.171, 7.804, 8.257], [0.012, 1.104, 6.971], [4.564, 0.554, 12.243], [4.382, 6.175, 7.976], [0.307, 8.926, 5.979], [2.952, 1.602, 7.454], [1.881, 1.604, 16.781], [9.35, 8.903, 11.279], [9.03, 9.788, 16.339], [7.931, 5.484, 13.39], [5.263, 8.869, 7.621], [8.724, 2.209, 12.611], [8.801, 10.456, 11.238], [6.665, 4.502, 8.769], [5.379, 7.517, 10.953], [1.8, 2.934, 9.177], [0.81, 10.486, 6.082], [1.659, 8.319, 12.239], [8.231, 9.89, 6.216], [2.738, 8.651, 14.805], [9.049, 6.632, 13.648], [1.946, 3.959, 13.215], [2.871, 9.249, 11.717], [0.596, 0.721, 8.469], [5.271, 9.785, 13.039], [3.272, 2.094, 14.624], [3.448, 6.298, 5.608], [4.139, 8.991, 5.318], [8.946, 7.856, 12.531], [3.074, 0.37, 11.582], [7.272, 2.009, 10.246], [2.056, 1.378, 8.787], [5.815, 8.813, 11.856], [9.124, 8.225, 9.834], [4.088, 9.256, 14.103], [6.641, 6.879, 10.116], [5.366, 9.52, 16.492], [9.849, 4.13, 10.245], [2.067, 1.342, 12.43], [1.498, 8.148, 5.188], [10.365, 4.466, 8.775], [8.59, 1.603, 11.115], [6.758, 9.815, 5.557], [2.825, 8.132, 7.399], [6.207, 3.179, 9.725], [8.307, 6.558, 8.068], [2.994, 7.885, 5.791], [4.262, 7.971, 9.844], [2.862, 0.673, 10.001], [1.913, 2.372, 13.698], [8.932, 0.849, 6.607], [1.464, 8.74, 13.799], [9.318, 9.075, 5.29], [3.603, 5.219, 6.868], [0.397, 2.699, 6.86], [4.455, 2.186, 7.255], [5.073, 0.924, 6.418], [4.873, 6.456, 12.013], [0.413, 4.692, 11.302], [5.297, 2.321, 8.654], [10.45, 8.149, 7.397], [1.056, 3.74, 7.969], [9.267, 7.068, 15.192], [9.045, 8.014, 8.227], [8.076, 9.159, 7.649], [2.002, 5.801, 23.752], [5.264, 4.207, 16.543], [8.997, 5.801, 23.749], [8.964, 8.788, 18.265], [2.824, 7.124, 15.246], [3.736, 6.044, 19.701], [0.242, 4.669, 18.151], [7.22, 0.962, 19.713], [8.99, 2.992, 23.808], [1.996, 0.551, 23.758], [0.248, 1.843, 23.386], [0.252, 0.589, 21.803], [8.861, 3.528, 18.471], [9.004, 9.68, 22.289], [9.002, 0.552, 23.76], [0.247, 3.315, 22.0], [3.749, 7.091, 23.385], [6.678, 3.281, 13.898], [5.569, 1.48, 15.964], [5.499, 8.241, 23.812], [7.26, 6.208, 19.673], [5.495, 0.55, 23.745], [2.001, 8.713, 18.344], [7.257, 0.584, 21.802], [2.0, 4.428, 22.281], [9.297, 4.281, 16.038], [4.468, 4.967, 14.305], [9.009, 2.041, 20.0], [5.043, 3.153, 14.91], [5.49, 9.962, 20.092], [8.994, 4.426, 22.283], [7.235, 5.837, 21.802], [0.308, 6.038, 19.688], [3.757, 0.952, 19.77], [1.938, 4.704, 16.196], [5.492, 4.431, 22.285], [2.002, 2.993, 23.809], [9.117, 7.25, 19.705], [1.999, 8.243, 23.81], [1.933, 9.938, 20.116], [3.651, 10.042, 18.284], [1.903, 2.017, 19.651], [7.254, 8.561, 22.0], [9.028, 9.943, 20.016], [5.494, 5.799, 23.763], [3.916, 2.147, 17.996], [3.737, 0.582, 21.797], [1.97, 4.732, 20.16], [5.5, 9.672, 22.281], [5.492, 2.991, 23.809], [1.992, 7.281, 19.762], [3.75, 8.558, 21.992], [6.527, 10.178, 13.983], [3.744, 1.842, 23.378], [1.991, 3.291, 18.028], [3.746, 3.305, 21.984], [5.45, 7.244, 19.847], [7.248, 7.09, 23.386], [0.252, 8.561, 21.99], [0.254, 5.838, 21.797], [7.242, 3.311, 21.99], [0.19, 0.84, 19.697], [0.252, 7.095, 23.38], [2.001, 9.679, 22.283], [3.753, 5.834, 21.801], [5.526, 8.74, 18.398], [8.535, 1.653, 15.525], [10.256, 2.064, 17.855], [7.245, 1.845, 23.381], [9.004, 8.241, 23.812], [0.328, 7.323, 17.701], [5.442, 4.75, 20.123], [10.427, 0.901, 16.221], [0.518, 2.046, 14.501], [0.354, 9.998, 18.094], [7.313, 4.854, 18.257], [0.0, 5.642, 13.704], [5.631, 3.812, 11.089], [3.534, 4.711, 18.184], [9.051, 4.73, 20.151], [5.589, 3.511, 18.472], [5.473, 1.998, 20.004], [0.075, 5.767, 16.165], [2.336, 9.55, 16.116], [7.253, 2.32, 18.173], [3.748, 0.657, 16.474], [5.949, 4.995, 12.638], [7.075, 0.037, 15.878], [7.241, 10.136, 18.144], [3.794, 7.344, 17.853], [9.724, 2.513, 10.35], [3.729, 5.649, 16.221], [7.242, 7.642, 18.072], [8.634, 3.245, 14.272], [0.451, 8.932, 11.399]]}, "structure_after_r2SCAN": {"cell_angstrom": [10.5, 10.5, 29.0], "elements": "Si Si O O O Si O Si Si O O Si O O Si O O O O O O Si O O Si Si Si Si O O O Si O O O O Si O Si O O O O O Si O O O Si O O Si O Si O O Si O O O Si O Si O O O O O Si O Si O O O O Hf O Hf O Hf O O Hf O Hf Hf O O Hf O O O Hf O Hf O Hf O O O Hf O Hf O Hf Hf O Hf O O O O O O O O O O O O Hf O O O O Hf Hf O O Hf O O O Hf Hf Hf O Hf O O Hf O O O Zr O O O O O O O Sc O Zr O O Zr Sc Zr O O O Zr O Zr O", "tags": "01101100010001111011011010111101100111011111110010010011101000001100010021211111222212222112121221111122111221211121212122121212122221222111221111111111111111111111111", "positions_angstrom": [[5.265, 9.789, 6.244], [7.499, 5.793, 9.288], [1.815, 6.772, 12.122], [4.364, 3.748, 6.648], [8.487, 5.084, 10.401], [1.116, 5.352, 12.543], [2.082, 4.79, 7.299], [4.171, 7.804, 8.257], [0.012, 1.104, 6.971], [4.513, 0.654, 12.214], [4.382, 6.175, 7.976], [0.307, 8.926, 5.979], [2.952, 1.602, 7.454], [1.727, 1.742, 16.664], [9.324, 8.98, 11.228], [8.877, 9.944, 16.228], [7.905, 5.569, 13.305], [5.263, 8.869, 7.621], [8.639, 2.285, 12.589], [8.76, 10.518, 11.206], [6.665, 4.502, 8.769], [5.353, 7.594, 10.932], [1.798, 2.935, 9.178], [0.81, 10.486, 6.082], [1.616, 8.403, 12.159], [8.231, 9.89, 6.216], [2.649, 8.784, 14.713], [8.994, 6.738, 13.577], [1.882, 4.047, 13.152], [2.849, 9.316, 11.672], [0.596, 0.721, 8.469], [5.217, 9.872, 12.98], [3.159, 2.184, 14.537], [3.448, 6.298, 5.608], [4.139, 8.991, 5.318], [8.91, 7.958, 12.482], [3.034, 0.437, 11.554], [7.235, 2.065, 10.249], [2.056, 1.378, 8.787], [5.787, 8.913, 11.795], [9.088, 8.241, 9.823], [4.021, 9.337, 14.023], [6.6, 6.883, 10.12], [5.206, 9.713, 16.395], [9.817, 4.16, 10.233], [1.99, 1.413, 12.355], [1.498, 8.148, 5.188], [10.365, 4.466, 8.775], [8.551, 1.658, 11.104], [6.758, 9.815, 5.557], [2.825, 8.132, 7.399], [6.17, 3.207, 9.711], [8.307, 6.558, 8.068], [2.994, 7.885, 5.791], [4.22, 8.004, 9.835], [2.891, 0.695, 9.972], [1.81, 2.46, 13.607], [8.932, 0.849, 6.607], [1.38, 8.859, 13.703], [9.318, 9.075, 5.29], [3.603, 5.219, 6.868], [0.397, 2.699, 6.86], [4.455, 2.186, 7.255], [5.073, 0.924, 6.418], [4.825, 6.578, 12.021], [0.346, 4.772, 11.29], [5.297, 2.321, 8.654], [10.45, 8.149, 7.397], [1.056, 3.74, 7.969], [9.144, 7.188, 15.12], [9.045, 8.014, 8.227], [8.076, 9.159, 7.649], [1.812, 6.073, 23.623], [5.109, 4.338, 16.417], [8.808, 6.073, 23.62], [8.789, 9.004, 18.167], [2.701, 7.261, 15.166], [3.555, 6.27, 19.564], [0.09, 4.89, 18.036], [7.053, 1.197, 19.585], [8.801, 3.264, 23.679], [1.807, 0.823, 23.629], [0.059, 2.115, 23.257], [0.063, 0.861, 21.674], [8.694, 3.749, 18.332], [8.814, 9.952, 22.16], [8.813, 0.824, 23.631], [0.058, 3.588, 21.871], [3.56, 7.363, 23.256], [6.571, 3.428, 13.803], [5.438, 1.652, 15.87], [5.31, 8.513, 23.683], [7.085, 6.426, 19.538], [5.305, 0.823, 23.616], [1.835, 8.925, 18.234], [7.068, 0.856, 21.673], [1.811, 4.701, 22.152], [9.175, 4.439, 15.945], [4.34, 5.086, 14.187], [8.84, 2.283, 19.866], [4.92, 3.284, 14.78], [5.318, 10.21, 19.971], [8.805, 4.698, 22.154], [7.046, 6.109, 21.673], [0.146, 6.272, 19.564], [3.58, 1.185, 19.64], [1.79, 4.817, 16.058], [5.303, 4.703, 22.156], [1.812, 3.265, 23.68], [8.947, 7.484, 19.58], [1.81, 8.515, 23.681], [1.749, 10.187, 19.994], [3.482, 10.25, 18.186], [1.734, 2.254, 19.528], [7.064, 8.834, 21.871], [8.856, 10.19, 19.899], [5.305, 6.071, 23.634], [3.746, 2.35, 17.859], [3.548, 0.854, 21.668], [1.793, 4.996, 20.052], [5.311, 9.944, 22.152], [5.302, 3.263, 23.68], [1.818, 7.527, 19.664], [3.561, 8.83, 21.863], [6.463, 10.286, 13.917], [3.555, 2.114, 23.249], [1.815, 3.447, 17.856], [3.557, 3.577, 21.855], [5.277, 7.474, 19.741], [7.059, 7.362, 23.257], [0.063, 8.834, 21.861], [0.064, 6.11, 21.668], [7.052, 3.583, 21.861], [0.022, 1.08, 19.57], [0.063, 7.367, 23.251], [1.812, 9.951, 22.154], [3.564, 6.106, 21.672], [5.342, 8.952, 18.3], [8.409, 1.829, 15.473], [10.134, 2.299, 17.738], [7.056, 2.117, 23.252], [8.815, 8.513, 23.683], [0.193, 7.527, 17.59], [5.27, 4.991, 19.994], [10.285, 1.06, 16.124], [0.406, 2.154, 14.386], [0.187, 10.221, 17.97], [7.139, 5.076, 18.116], [-0.037, 5.795, 13.656], [5.536, 3.866, 11.038], [3.359, 4.906, 18.065], [8.866, 4.972, 20.013], [5.417, 3.721, 18.358], [5.299, 2.235, 19.873], [-0.043, 5.933, 16.09], [2.229, 9.707, 15.995], [7.09, 2.536, 18.043], [3.612, 0.829, 16.36], [5.912, 5.092, 12.533], [6.944, 0.212, 15.805], [7.082, 10.346, 18.033], [3.621, 7.565, 17.769], [9.706, 2.547, 10.355], [3.588, 5.757, 16.087], [7.067, 7.861, 17.961], [8.52, 3.393, 14.197], [0.425, 9.018, 11.302]]}, "run_times": ["melt and quench of 2 cells with the learned potential PET-MAD, 64 runs (167 atoms): 2,352 to 5,204 s each on 4 vCPUs (AMD EPYC, Intel Xeon).", "r²SCAN relaxation, 128 runs (167 atoms): 99 to 1,208 s each on 16 vCPUs (AMD EPYC, Intel Xeon).", "HSE06 single point, 4 runs (167 atoms): 460 to 646 s each on 16 vCPUs (AMD EPYC)."]}